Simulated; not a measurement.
{"formula": "C8H24FeN2Se10Sn4", "space_group": "I-4", "property": "effective masses", "method": {"name": "r²SCAN+rVV10 without spin–orbit coupling or phonons, as the bare bands' conductivity masses, averaged over each edge's carriers at 300 K", "program": "The DFT code and BoltzTraP2 26.3.1", "known_error": "We have no test on magnets, whose masses depend strongly on the functional."}, "notes": ["A carrier's mass is the harmonic mean over directions.", "The distance to the next band is the least at one k-point, among the states within 0.1 eV of the edge.", "A density-of-states mass is that of one band with both spins which would hold as many carriers.", "The moments are held in their order, which a real crystal may have lost at 300 K. Another order, even of nearly the same energy, can halve or double a heavy mass.", "Coordinates of k are in the reciprocal axes of the conventional cell.", "The remaining notes are on the crystal's structure and ground state.", "Without a U, the gap in r²SCAN+rVV10 of a compound with moments on an open d shell can be several times too narrow.", "r²SCAN+rVV10 can choose the wrong magnetic order, or give one to a crystal that really has none."], "caution": "Some of these results are doubtful; see the notes after them.", "values": {"electron_mass_mₑ": 0.69, "electron_masses_by_direction_mₑ": {"in the ab plane": 0.93, "along c": 0.45}, "electron_density_of_states_mass_mₑ": 0.53, "effective_density_of_conduction_states_at_300_K_per_cm3": 9.7e+18, "conduction_bottom_at": "Γ", "distance_to_the_next_conduction_band_of_its_spin_eV": 0.24, "distance_to_the_conduction_bottom_of_the_other_spin_eV": 0.02, "hole_mass_mₑ": 2.7, "hole_masses_by_direction_mₑ": {"in the ab plane": 2.0, "along c": 12}, "hole_density_of_states_mass_mₑ": 2.9, "effective_density_of_valence_states_at_300_K_per_cm3": 1.2e+20, "valence_top_at": "zone-boundary point k = (0.5, 0.5, 0)", "distance_to_the_next_valence_band_of_its_spin_eV": 1.43, "distance_to_the_valence_top_of_the_other_spin_eV": 0.64}, "structure": {"cell": {"a": 9.816, "c": 15.344}, "sites": [["N", "2a", 0, 0, 0], ["N", "2c", 0, 0.5, 0.25], ["H", "8g", 0.0226, 0.15, 0.0963], ["H", "8g", 0.0557, 0.3624, 0.1519], ["H", "8g", 0.0527, 0.7066, 0.2354], ["H", "8g", 0.0649, 0.1384, 0.9029], ["H", "8g", 0.0944, 0.378, 0.3454], ["H", "8g", 0.1021, 0.8118, 0.0143], ["Fe", "2b", 0, 0, 0.5], ["Sn", "8g", 0.0793, 0.3097, 0.6563], ["C", "8g", 0.0324, 0.6194, 0.1934], ["C", "8g", 0.0593, 0.8906, 0.0562], ["Se", "4f", 0, 0.5, 0.5538], ["Se", "8g", 0.1153, 0.7811, 0.7489], ["Se", "8g", 0.118, 0.8165, 0.4266]], "relaxed_in": "r²SCAN+rVV10", "starting_structure": "a measured one from the Crystallography Open Database"}, "ground_state": {"method": "r²SCAN+rVV10", "program": "dft", "energy_above_hull_meV_per_atom": 79, "magnetic_order": "ferromagnetic", "kind_of_order_is_decided_in_this_method": false}, "notes_on_the_results": {"notes": ["HSE06 puts the valence top at Γ, so the holes' masses may differ from these.", "The gap of these bands, 0.66 eV, is well under HSE06's, 2.03, but HSE06 can overstate the gaps of such compounds, so either may be the nearer.", "The remaining notes are on the crystal's structure and ground state.", "The magnetic order is undecided, since the lowest states are too close to rank with confidence. The spins lie 9.8 Å or more apart and hardly couple, so they would be paramagnetic at all but the lowest temperatures."]}, "run_times": {"this_property": ["r²SCAN+rVV10 single point with band energies, 6 runs (49 atoms, 4×4×4 k-mesh, spin-polarised): from 43 s (bands at 3 k-points) to 6.6 min (bands at 320 k-points) on 16 vCPUs, summing to 21 min.", "BoltzTraP2, band interpolation and Boltzmann transport (49 atoms, 5 bands, 305 irreducible k-points): 5 s on 4 vCPUs (AMD EPYC).", "Together these used 5.7 vCPU-hours."]}}